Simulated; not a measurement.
{"formula": "Sc3RuPt2Ga3", "space_group": "P-62m", "property": "electron–phonon coupling and superconductivity", "method": {"name": "Harmonic phonons and their coupling to the electrons by linear response in PBEsol, with spin–orbit coupling, and then the isotropic Eliashberg equations, with an assumed μ* of 0.13, the conventional value (arXiv:cond-mat/9604124), which we take at the phonons' root mean square energy", "program": "dft", "known_error": "In our tests on 11 heavy superconductors it gave 0.4 to 3.4 times the measured transition temperatures, and typically 0.8 times."}, "notes": ["The mesh of phonons stands for a supercell 13 Å wide. The electrons' smearing of 0.4 eV, with which the phonons were calculated, can hide a weak charge-density wave. For the sums over the Fermi surface, the phonons and their coupling were interpolated onto a much denser mesh.", "Our own script gets the gap at 0 K, which is Δ and not 2Δ, from the isotropic transition by Mitrović's fit, the coherence length from that gap, and the penetration depth from λ and the plasma energy, as means over directions for a crystal without defects.", "It's in PBEsol since we don't run r²SCAN's linear response with spin–orbit coupling."], "caution": "Some of these results are doubtful; see the notes after them.", "values": {"electron_phonon_coupling_lambda": 0.51, "lambda_by_the_element_that_moves": {"Sc": 0.14, "Ru": 0.06, "Pt": 0.16, "Ga": 0.15}, "three_lowest_branches_share_of_lambda_percent": 27, "most_strongly_coupled_share_of_the_zone_that_gives_half_of_lambda_percent": 43, "superconducting_temperature_K": 1.1, "superconducting_temperature_at_other_mu_star_K": {"0.10": 1.9, "0.16": 0.59}, "superconducting_temperature_anisotropic_K": 1.2, "superconducting_temperature_by_mcmillans_formula_K": 1.3, "superconducting_temperature_by_allen_and_dynes_formula_K": 1.4, "superconducting_gap_meV": 0.17, "gap_spread_percent": 41, "london_penetration_depth_nm": 88, "coherence_length_nm": 220, "sommerfeld_coefficient_with_phonon_enhancement_mJ_per_K2_per_mol_of_formula_units": 20, "states_of_both_spins_at_fermi_level_per_eV_per_atom": 0.63, "plasma_energy_eV": 2.7, "root_mean_square_fermi_speed_1e6_m_per_s": 0.27, "coupling_weighted_logarithmic_mean_phonon_energy_meV": 14, "coupling_weighted_root_mean_square_phonon_energy_meV": 18, "lambda_times_mean_square_phonon_energy_meV2": 160, "phonon_energy_below_which_half_of_lambda_lies_meV": 14, "highest_phonon_energy_meV": 35}, "structure": {"cell": {"a": 7.319, "c": 3.274}, "sites": [["Sc", "3f", 0.388, 0, 0], ["Ru", "1a", 0, 0, 0], ["Pt", "2d", "1/3", "2/3", 0.5], ["Ga", "3g", 0.7254, 0, 0.5]], "relaxed_in": "r²SCAN", "starting_structure": "a calculated one from the Open Quantum Materials Database"}, "ground_state": {"method": "r²SCAN", "program": "dft", "energy_above_hull_meV_per_atom": 0, "magnetic_order": "none"}, "notes_on_the_results": {"notes": ["The values aren't for the structure given, but for the one to which it relaxes again in PBEsol without spin–orbit coupling, where its volume is 2.2% smaller.", "The density of states is averaged over much less than 0.1 eV, and a mean over that range differs from it.", "The anisotropic transition temperature is from equations that let the gap vary over the Fermi surface, and follow the density of states away from the Fermi level. At a quarter of that temperature, the middle 90% of the states at the Fermi level have gaps of 0.14 to 0.22 meV, a spread of 41% of their mean.", "With an eighth of the points on the mesh for the Fermi surface, λ comes out within 1%, and the transition within 0.1 K. The full mesh's density of states is within 3% of the converged one. The phonons' own mesh wasn't refined."]}, "run_times": {"this_property": ["PBEsol single point, 2 runs (9 atoms): 10 s (112 k-points) and 20 s (735 k-points) on 4 vCPUs (Intel Xeon).", "PBEsol relaxation (9 atoms, 275 k-points, 5 steps): 21 s on 4 vCPUs (Intel Xeon).", "PBEsol+SOC DFPT electron–phonon coupling with its ground state, Boltzmann resistivity and Eliashberg equations (9 atoms, 432 k-points, 16-point q-mesh, 5,488-point fine k- and q-mesh): 42 min on 60 vCPUs (Intel Xeon).", "Together these used 42 vCPU-hours."]}}